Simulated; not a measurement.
{"formula": "K2SrPbO4", "space_group": "P2/m", "property": "relaxed structure and formation energy", "method": {"name": "r²SCAN", "program": "dft", "known_error": "On oxides and halides in our tests, it missed measured formation enthalpies by 0.07 eV per atom and volumes by 1% on average. Its competing phases and elements may have used any of our builds. Put on one zero, their energies agreed within 0.13 meV per atom in nine of ten, but about one magnetic run in fifty ended in another state."}, "notes": ["A learned potential took the relaxation's first steps, and DFT finished it. No distortion of lower symmetry was looked for, except any that an order of spins or orbitals brings, so the crystal may be unstable against one.", "The values with spin–orbit coupling rest on a further run, with no atom moved. All the others leave it out. In our tests on four compounds of Pb, formation energies lay 0.12 eV per atom below measured enthalpies on average without the coupling, and 0.03 below with it.", "The hull is built from a list of measured and predicted phases of these elements, in the same method. Most of those were relaxed by a learned potential and then loosely by DFT, which in a few left the potential's cell as it was.", "Without spin–orbit coupling, which lowers free atoms of Tl, Pb, Bi and Po, the cohesive energy is too high.", "A label such as K1 counts that element's sites, in the structure's order.", "The formation energy is relative to bcc K, fcc Sr (ferromagnetic in r²SCAN, unlike the real metal; the moments lower that metal by about 8 meV per Sr atom), fcc Pb and O₂ molecules.", "Our list of phases has no other structure of this formula, so none was compared.", "The gap in r²SCAN is typically 20 to 30% too narrow, by our tests."], "structure": {"cell": {"a": 6.146, "b": 3.546, "c": 6.53, "beta": 108.72}, "sites": [["K", "1a", 0, 0, 0], ["K", "1e", 0.5, 0.5, 0], ["Sr", "1f", 0, 0.5, 0.5], ["Pb", "1g", 0.5, 0, 0.5], ["O", "2m", 0.2733, 0, 0.6914], ["O", "2n", 0.2857, 0.5, 0.2995]], "relaxed_in": "r²SCAN", "before_relaxation": {"source": "a calculated one from the Alexandria database", "space_group": "P2/m", "cell": {"a": 6.226, "b": 3.596, "c": 6.621, "beta": 108.79}, "sites": [["K", "1a", 0, 0, 0], ["K", "1e", 0.5, 0.5, 0], ["Sr", "1f", 0, 0.5, 0.5], ["Pb", "1g", 0.5, 0, 0.5], ["O", "2m", 0.271, 0, 0.6913], ["O", "2n", 0.284, 0.5, 0.2986]]}}, "values": {"formation_energy_eV_per_atom": -1.783, "energy_above_hull_meV_per_atom": 12, "cohesive_energy_eV_per_atom": 3.99, "band_gap_eV": 1.47, "gap_is_direct": false, "least_direct_gap_eV": 1.53, "density_g_per_cm3": 5.38, "volume_Å3_per_atom": 16.85, "magnetic_order": "none", "formation_energy_with_spin_orbit_eV_per_atom": -1.753, "band_gap_with_spin_orbit_eV": 1.49, "least_direct_gap_with_spin_orbit_eV": 1.55, "dimensions_of_bonding": 3, "is_polar": false, "nearest_neighbours_Å": {"Pb–O": 2.15, "Sr–O": 2.49, "K–O": 2.69}, "neighbours": {"K1": "6 O (4 at 2.80 and 2 at 3.01 Å) [KO₆ octahedron, angles 79 to 101°]", "K2": "6 O (2 at 2.69 and 4 at 2.71 Å) [KO₆ octahedron, angles 73 to 107°]", "Sr": "6 O (4 at 2.49 and 2 at 2.50 Å) [SrO₆ octahedron, angles 78 to 102°]", "Pb": "6 O (2 at 2.15 and 4 at 2.34 Å) [PbO₆ octahedron, angles 82 to 98°]", "O1": "1 Pb at 2.15 Å, 2 Sr at 2.49 Å and 3 K (2 at 2.71 and 1 at 3.01 Å)", "O2": "2 Pb at 2.34 Å, 1 Sr at 2.50 Å and 3 K (1 at 2.69 and 2 at 2.80 Å)"}, "shortest_distances_of_other_pairs_Å": {"K–K": 3.55, "Sr–Sr": 3.55, "Pb–Pb": 3.55, "Sr–Pb": 3.55, "K–Sr": 3.7, "K–Pb": 3.7}, "lowest_mixture_of_other_formulas": [{"formula": "K2PbO3", "space_group": "P6_3/mcm", "share_of_atoms": 0.75, "formation_energy_eV_per_atom": -1.402, "structure_is_from": "the Materials Project"}, {"formula": "SrO", "space_group": "Fm-3m", "share_of_atoms": 0.25, "formation_energy_eV_per_atom": -2.976, "structure_is_from": "the Materials Project"}], "energy_above_that_mixture_meV_per_atom": 12}, "notes_on_the_results": {"notes": ["Through its 6 O, Sr shares edges with 2 Sr and 4 Pb. Through its 6 O, Pb shares edges with 4 Sr and 2 Pb. That count leaves out K.", "No moments survive from a start with parallel spins.", "The band gap is indirect, from the zone-boundary point k = (0.5, 0, −0.5) to Γ. The least direct gap lies at Γ. Here k is in the reciprocal axes of the conventional cell."]}, "run_times": {"relaxation_and_ground_state": ["The learned potential PET-MAD, first guess at the structure, which DFT may not use (8 atoms): 10 s on 4 vCPUs (Intel Xeon).", "r²SCAN single point, 3 runs (8 atoms): from 7 s (50 k-points) to 18 s (280 k-points) on 4 vCPUs (Intel Xeon), summing to 39 s.", "r²SCAN relaxation (8 atoms, 72 k-points, 5 steps): 16 s on 4 vCPUs (Intel Xeon).", "r²SCAN single point with band energies, 2 runs (8 atoms, 72 k-points): 12 s (bands at 10 k-points) and 15 s (bands at 137 k-points) on 4 vCPUs (Intel Xeon).", "r²SCAN+SOC single point with band energies (8 atoms, 50 k-points, bands at 12 k-points): 19 s on 4 vCPUs (Intel Xeon).", "Together these used 7.4 vCPU-minutes."]}}